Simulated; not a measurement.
{"formula": "Nb4GeB2As", "space_group": "P-6m2", "property": "orbital make-up of the electronic states", "method": {"name": "r²SCAN, with Löwdin's projections of the states", "program": "our DFT code", "known_error": "In our tests on 61 crystals, our DFT code and VASP agreed within 0.05 eV on a centre and 1 point on a share nine times in ten, but another choice of orbitals often changes a share by 10 to 60% of itself, and typically moves a centre by 0.1 eV, or by 0.3 for an early metal's d and 0.7 for a metal's p."}, "notes": ["Our DFT code projects the states on free atoms' orbitals, made orthogonal by Löwdin's method, and our own script averages over energy, so counts and shares are approximate.", "A shell's centre is the mean energy of the middle 80% of its filled states, over all its element's atoms, and its marks are the means around their 10% and 90% points. Its count includes its share of the bonds, so a formally empty shell has one too.", "Energies are from the Fermi level, and states are counted down to −17 eV. A shell may have gaps between its marks, so its centre is a mean and needn't be a level. Weight in a distant band can pull a mark far out, and the centre too.", "Densities of states are of both spins, and are converged to about 5%, except beside narrow peaks and in dips. Those at the Fermi level are averaged over about 0.1 eV, so beside a steep edge they take in its tail.", "The rest of the states lies in shells that aren't named, such as most elements' outer s, or in no orbital, as between the atoms. Most metals' empty p shells aren't projected on, so their neighbours' counts and shares take in part of that weight."], "values": {"filled_shells": {"Nb 4d": {"electrons_per_atom": 4.2, "centre_eV": -2.85, "lower_mark_eV": -6.7, "upper_mark_eV": -0.7}, "Ge 4s": {"electrons_per_atom": 1.4, "centre_eV": -8.75, "lower_mark_eV": -10.4, "upper_mark_eV": -5.5}, "Ge 4p": {"electrons_per_atom": 2.7, "centre_eV": -2.88, "lower_mark_eV": -5.8, "upper_mark_eV": -1.1}, "B 2p": {"electrons_per_atom": 2.4, "centre_eV": -2.96, "lower_mark_eV": -4.8, "upper_mark_eV": -1.8}, "As 4s": {"electrons_per_atom": 1.5, "centre_eV": -11.71, "lower_mark_eV": -12.8, "upper_mark_eV": -8.5}, "As 4p": {"electrons_per_atom": 3.5, "centre_eV": -3.75, "lower_mark_eV": -5.8, "upper_mark_eV": -1.5}}, "states_at_the_fermi_level_per_eV_per_atom": 0.38, "mean_states_per_eV_per_atom_in_ranges_from_the_fermi_level": {"−1.5 to 0 eV": 0.39, "−0.3 to 0 eV": 0.41, "0 to 0.3 eV": 0.35, "0 to 1.5 eV": 0.36}, "shares_at_the_fermi_level_percent": {"Nb 4d": 78, "Ge 4p": 11, "B 2p": 5, "As 4p": 3, "the rest": 2}, "states_at_the_fermi_level_per_eV_per_atom_of_its_element": {"Nb 4d": 0.59, "Ge 4s": 0.015, "Ge 4p": 0.34, "B 2p": 0.078, "As 4s": 0.009, "As 4p": 0.091}}, "structure": {"cell": {"a": 3.343, "c": 12.327}, "sites": [["Nb", "2g", 0, 0, 0.3534], ["Nb", "2h", "1/3", "2/3", 0.1552], ["Ge", "1a", 0, 0, 0], ["B", "2i", "2/3", "1/3", 0.2528], ["As", "1d", "1/3", "2/3", 0.5]], "relaxed_in": "r²SCAN", "starting_structure": "a calculated one from the Open Quantum Materials Database"}, "ground_state": {"method": "r²SCAN", "program": "our DFT code", "energy_above_hull_meV_per_atom": 63, "magnetic_order": "none"}, "notes_on_the_results": {"notes": ["Within 1.5 eV of the Fermi level the density of states, per eV and atom and averaged over about 0.1 eV, is highest (0.54) at −0.95 eV. Within 1.5 eV of the Fermi level it is lowest (0.21) at −0.45 eV."]}, "run_times": {"this_property": ["Our DFT code, r²SCAN single point with density of states (8 atoms, 432 k-points, 3,174-point k-mesh for the density of states): 60 s on 4 vCPUs (AMD EPYC)."]}}